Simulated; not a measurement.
{"formula": "Cu2HgSiTe2S2", "space_group": "C2", "property": "band gap", "method": {"name": "HSE06, without phonons or spin–orbit coupling, but for the values that name the coupling", "program": "dft", "known_error": "In our tests on 80 compounds of Cu or Ag, HSE06 missed the measured gap by 0.35 eV on average, and was usually too narrow."}, "notes": ["The change that spin–orbit coupling makes to the gap is from HSE06 made self-consistent with it."], "values": {"band_gap_eV": 1.01, "gap_type": "direct", "valence_top_at": "Γ", "conduction_bottom_at": "Γ", "least_direct_gap_eV": 1.01, "band_gap_with_spin_orbit_eV": 0.95, "least_direct_gap_with_spin_orbit_eV": 0.95}, "structure": {"cell": {"a": 12.314, "b": 5.816, "c": 5.8, "beta": 116.01}, "sites": [["Cu", "4c", 0.2499, 0, 0.3033], ["Hg", "2a", 0, 0.5007, 0], ["Si", "2b", 0, 0.0482, 0.5], ["Te", "4c", 0.1412, 0.7927, 0.861], ["S", "4c", 0.1261, 0.2376, 0.4032]], "relaxed_in": "r²SCAN", "starting_structure": "a calculated one from the Open Quantum Materials Database"}, "ground_state": {"method": "r²SCAN", "program": "dft", "energy_above_hull_meV_per_atom": 76, "band_gap_eV": 0.39, "band_gap_with_spin_orbit_eV": 0.35, "magnetic_order": "none"}, "notes_on_the_results": {"notes": ["The coupling changes the ground state's gap, and its direct gaps on average, by so little that the bands are taken not to be inverted by it."]}, "run_times": {"this_property": ["HSE06 single point with band energies, 2 runs (8 atoms, bands at 2 k-points): 29 s (60 k-points) and 35 s (75 k-points) on 16 vCPUs (AMD EPYC).", "HSE06+SOC single point (8 atoms, 60 k-points): 1.8 min on 16 vCPUs (AMD EPYC).", "Together these used 46 vCPU-minutes."]}}